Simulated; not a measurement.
{"series": "CH3NHCCH2*, on the clean faces of conductors", "what_changes": "the face", "about": "These values are gathered from the members' own records, and the series may have further members that aren't given here. A pair of members is compared in the methods that have both. The methods disagree on it if two put it in opposite orders, each by more than any stated margin, and it's otherwise too close to tell if one is within that margin. Signs are counted likewise. A percentage is null where the mean size is within the margin. Agreement between methods doesn't show that they're right.", "quantities": [{"quantity": "the energy of 3 CH4(g) + NH3(g) → CH3NHCCH2* + 4.5 H2(g), in eV", "methods_and_checks": ["Plane-wave PAW DFT. rev-vdW-DF2 made the structures and vibrations, from starts that learned potentials proposed, and r²SCAN+rVV10, optB88-vdW and RPBE are single points on those structures. optB88-vdW is close kin to rev-vdW-DF2, so their agreement shows little, and RPBE has no dispersion, so it binds large fragments too weakly. A star marks what is adsorbed. Each fragment is alone in its cell on a clean face, where a film that grows is crowded and rough. Energies are electronic, with no zero-point energy unless they say so. Against 9 binding energies of H, O and small molecules on Ru, Rh and Ir, derived from measurements, the mean absolute error was 0.33 eV (29% of the mean size) in rev-vdW-DF2, 0.49 (43%) in r²SCAN+rVV10, 0.33 (29%) in optB88-vdW and 0.29 (25%) in RPBE. In rev-vdW-DF2, all of them were too strong. RPBE's error is mostly that of NH₃ and two alkanes, which it binds too weakly or not at all. In rev-vdW-DF2, 7 differences between them of over 0.2 eV (0.61 on average) were 25% off, and 100% had the right sign. So rev-vdW-DF2 missed our pass mark (0.2 eV and 25%, with differences under 50% off and 85% right in sign). Trends between faces are barely tested. No measured case had a halogen, a precursor or a large ligand, or was on Mo or a compound."], "members": [{"member": "Co(0001)", "rev-vdW-DF2": 2.61, "r²SCAN+rVV10": 2.99, "optB88-vdW": 2.67, "RPBE": 4.32}, {"member": "CoSi(100)", "rev-vdW-DF2": 2.5, "r²SCAN+rVV10": 2.82, "optB88-vdW": 2.46, "RPBE": 3.83}, {"member": "Ni(111)", "rev-vdW-DF2": 2.6, "r²SCAN+rVV10": 2.86, "optB88-vdW": 2.61, "RPBE": 4.25}, {"member": "Rh(111)", "rev-vdW-DF2": 2.12, "r²SCAN+rVV10": 2.29, "optB88-vdW": 2.17, "RPBE": 3.82}, {"member": "Ru(0001)", "rev-vdW-DF2": 1.8, "r²SCAN+rVV10": 2.0, "optB88-vdW": 1.87, "RPBE": 3.5}], "agreement": {"margin": 0.05, "all methods but RPBE": {"on_each_member's_sign": {"agree": 5, "disagree": 0}, "on_each_pair's_order": {"agree": 8, "disagree": 0, "too_close_to_tell": 2}}, "all methods": {"on_each_member's_sign": {"agree": 5, "disagree": 0}, "on_each_pair's_order": {"agree": 7, "disagree": 0, "too_close_to_tell": 3}}, "r²SCAN+rVV10 against rev-vdW-DF2": {"on_each_member's_sign": {"agree": 5, "disagree": 0}, "on_each_pair's_order": {"agree": 8, "disagree": 0, "too_close_to_tell": 2}, "mean_difference": 0.266, "mean_absolute_difference_as_percent_of_the_mean_size": 11.4, "mean_absolute_difference_in_changes_between_members_as_percent_of_their_mean_size": 25.7}, "optB88-vdW against rev-vdW-DF2": {"on_each_member's_sign": {"agree": 5, "disagree": 0}, "on_each_pair's_order": {"agree": 9, "disagree": 0, "too_close_to_tell": 1}, "mean_difference": 0.03, "mean_absolute_difference_as_percent_of_the_mean_size": 2.0, "mean_absolute_difference_in_changes_between_members_as_percent_of_their_mean_size": 12.9}, "RPBE against rev-vdW-DF2": {"on_each_member's_sign": {"agree": 5, "disagree": 0}, "on_each_pair's_order": {"agree": 8, "disagree": 0, "too_close_to_tell": 2}, "mean_difference": 1.62, "mean_absolute_difference_as_percent_of_the_mean_size": 69.6, "mean_absolute_difference_in_changes_between_members_as_percent_of_their_mean_size": 38.6}}}]}